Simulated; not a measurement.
{"formula": "LaCuGe", "space_group": "I4_1md", "property": "band gap", "method": {"name": "HSE06, without phonons or spin–orbit coupling", "program": "dft", "known_error": "In our tests HSE06 closed several narrow gaps, of up to 0.3 eV, and an optical one of 0.75 eV. A zero can also be false where the real crystal has a lower symmetry."}, "caution": "The crystal's structure or ground state is in some doubt; see the notes after the results.", "structure": {"cell": {"a": 4.235, "c": 14.731}, "sites": [["La", "4a", 0, 0, 0], ["Cu", "4a", 0, 0, 0.4144], ["Ge", "4a", 0, 0, 0.582]], "relaxed_in": "r²SCAN", "starting_structure": "a calculated one from the Alexandria database"}, "values": {"band_gap_eV": 0.0}, "ground_state": {"method": "r²SCAN", "program": "dft", "energy_above_hull_meV_per_atom": 34, "band_gap_eV": 0.0, "magnetic_order": "none"}, "notes_on_the_results": {"notes": ["The remaining notes are on the crystal's structure and ground state.", "The crystal lies 34 meV per atom above another structure of this formula, one built by analogy with a form of CeCuGe, in space group P6_3/mmc."]}, "run_times": {"this_property": ["HSE06 single point with band energies (6 atoms, 147 k-points, bands at 10 k-points): 30 s on 16 vCPUs (AMD EPYC)."]}}